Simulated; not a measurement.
{"formula": "C12H8CuI2N2O4", "space_group": "P2_1/c", "property": "band gap", "method": {"name": "HSE06, without phonons or spin–orbit coupling, but for the values that name the coupling", "program": "dft", "known_error": "In our tests on nine magnetic oxides of copper, HSE06's gap was always wider than the measured one, by 1.4 eV on average."}, "notes": ["Excitations within a partly filled d shell can absorb light far below this gap.", "That is with the moments along c, and is only an estimate, since a magnet's band edges may be other states in the two methods.", "Coordinates of k are in the reciprocal axes of the conventional cell.", "The remaining notes are on the crystal's structure and ground state.", "r²SCAN binds monovalent Cu in oxides too weakly against divalent Cu and the metal, by about 0.1 eV for each Cu atom in our test against measurement. So it makes Cu₂O unstable against CuO and Cu, though the real one is stable. r²SCAN binds monovalent Cu in halides too weakly against divalent Cu and the metal, by 0.3 to 0.5 eV for each Cu atom in our tests against measurement. So it makes the real CuCl, CuBr and CuI unstable, and halides with less Cu too stable.", "r²SCAN+rVV10 can choose the wrong magnetic order, or give one to a crystal that really has none."], "caution": "The crystal's structure or ground state is in some doubt; see the notes after the results.", "structure": {"cell": {"a": 5.562, "b": 12.616, "c": 11.995, "beta": 115.76}, "sites": [["N", "4e", 0.0526, 0.0949, 0.8828], ["H", "4e", 0.3171, 0.7309, 0.8753], ["H", "4e", 0.3458, 0.5863, 0.7399], ["H", "4e", 0.4567, 0.1111, 0.9956], ["H", "4e", 0.5202, 0.2533, 0.8674], ["Cu", "2a", 0, 0, 0], ["C", "4e", 0.1046, 0.246, 0.2364], ["C", "4e", 0.1281, 0.1552, 0.1612], ["C", "4e", 0.1412, 0.7056, 0.7949], ["C", "4e", 0.1589, 0.6261, 0.7196], ["C", "4e", 0.2916, 0.1389, 0.9119], ["C", "4e", 0.3252, 0.2184, 0.8405], ["O", "4e", 0.0901, 0.6249, 0.4276], ["O", "4e", 0.3484, 0.113, 0.186], ["I", "4e", 0.2013, 0.5439, 0.1007]], "relaxed_in": "r²SCAN+rVV10", "starting_structure": "a measured one from the Crystallography Open Database"}, "values": {"band_gap_eV": 3.36, "gap_type": "indirect", "valence_top_at": "zone-boundary point k = (0.5, 0.5, 0)", "conduction_bottom_at": "Γ", "least_direct_gap_eV": 3.4, "least_direct_gap_at": "zone-boundary point k = (0.5, 0, 0)", "band_gap_with_spin_orbit_eV": 3.35, "sizes_of_the_largest_moments_within_atomic_spheres_μB": {"Cu": 0.71}}, "ground_state": {"method": "r²SCAN+rVV10", "program": "dft", "energy_above_hull_meV_per_atom": 254, "band_gap_eV": 1.77, "band_gap_with_spin_orbit_eV": 1.76, "magnetic_order": "antiferromagnetic", "kind_of_order_is_decided_in_this_method": false}, "notes_on_the_results": {"notes": ["The gap with spin–orbit coupling is HSE06's, less the 0.01 eV that the coupling takes from the gap in r²SCAN+rVV10 on this structure.", "The remaining notes are on the crystal's structure and ground state.", "The magnetic order is undecided, since the lowest states are too close to rank with confidence."]}, "run_times": {"this_property": ["HSE06 single point with band energies (58 atoms, 12 k-points, bands at 6 k-points, spin-polarised): 69 s on 32 vCPUs (AMD EPYC)."]}}